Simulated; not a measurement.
{"formula": "La7C2Bi3", "space_group": "Cmmm", "property": "relaxed structure and formation energy", "method": {"name": "r²SCAN+rVV10", "program": "our DFT code"}, "notes": ["A learned potential took the relaxation's first steps, and DFT finished it. No distortion of lower symmetry was looked for, except any that an order of spins or orbitals brings, so the crystal may be unstable against one.", "The values with spin–orbit coupling rest on a further run, with no atom moved. All the others leave it out. In our tests on six compounds, our DFT code and VASP differed by 0.01 eV per atom on average in the coupling's effect on the formation energy.", "The hull is built from a list of measured and predicted phases of these elements, in the same method. Most of those were relaxed by a learned potential and then loosely by DFT, which in a few left the potential's cell as it was.", "Without spin–orbit coupling, which lowers free atoms of Tl, Pb, Bi and Po, the cohesive energy is too high.", "The states at the Fermi level are averaged over about 0.1 eV.", "A label such as La1 counts that element's sites, in the structure's order.", "Our list of phases has no other structure of this formula, so none was compared."], "caution": "Some of these results are doubtful; see the notes after them.", "structure": {"cell": {"a": 5.211, "b": 26.329, "c": 5.059}, "sites": [["La", "2a", 0, 0, 0], ["La", "4i", 0, 0.1977, 0], ["La", "4i", 0, 0.403, 0], ["La", "4j", 0, 0.094, 0.5], ["C", "4i", 0, 0.1067, 0], ["Bi", "2c", 0.5, 0, 0.5], ["Bi", "4j", 0, 0.3123, 0.5]], "relaxed_in": "r²SCAN+rVV10", "before_relaxation": {"source": "a calculated one from the Alexandria database", "space_group": "Cmmm", "cell": {"a": 5.229, "b": 26.55, "c": 5.094}, "sites": [["La", "2a", 0, 0, 0], ["La", "4i", 0, 0.1966, 0], ["La", "4i", 0, 0.4034, 0], ["La", "4j", 0, 0.094, 0.5], ["C", "4i", 0, 0.1061, 0], ["Bi", "2c", 0.5, 0, 0.5], ["Bi", "4j", 0, 0.312, 0.5]]}}, "values": {"formation_energy_eV_per_atom": -0.753, "energy_above_hull_meV_per_atom": 30, "cohesive_energy_eV_per_atom": 5.14, "band_gap_eV": 0.0, "states_at_fermi_level_per_eV_per_atom": 0.6, "unenhanced_sommerfeld_coefficient_mJ_per_K2_per_mol_of_atoms": 1.41, "density_g_per_cm3": 7.77, "volume_Å3_per_atom": 28.92, "magnetic_order": "none", "formation_energy_with_spin_orbit_eV_per_atom": -0.737, "band_gap_with_spin_orbit_eV": 0.0, "states_at_fermi_level_with_spin_orbit_per_eV_per_atom": 0.6, "dimensions_of_bonding": 3, "is_polar": false, "nearest_neighbours_Å": {"La–C": 2.4, "La–Bi": 3.48}, "neighbours": {"La1, La3 and La4": "2 C at 2.55 to 2.81 Å (165 to 180° apart), 8 La at 3.54 to 3.72 Å and 4 Bi at 3.48 to 3.63 Å", "La2": "1 C at 2.40 Å, 6 Bi (4 at 3.64 and 2 at 3.94 Å) and 6 La (4 at 3.72 and 2 at 3.79 Å)", "C": "6 La at 2.40 to 2.81 Å [CLa₆ octahedron, uneven bonds, angles 82 to 98°]", "Bi1": "12 La (8 at 3.59 and 4 at 3.63 Å) [cuboctahedron]", "Bi2": "10 La at 3.48 to 3.94 Å"}, "lowest_mixture_of_other_formulas": [{"formula": "La2Bi", "space_group": "I4/mmm", "share_of_atoms": 0.714, "formation_energy_eV_per_atom": -0.93, "structure_is_from": "the Materials Project"}, {"formula": "La4C7", "space_group": "P2_1/c", "share_of_atoms": 0.262, "formation_energy_eV_per_atom": -0.332, "structure_is_by_analogy": true}, {"formula": "LaBi", "space_group": "Fm-3m", "share_of_atoms": 0.024, "formation_energy_eV_per_atom": -1.305, "structure_is_from": "the Materials Project"}], "energy_above_that_mixture_meV_per_atom": 30}, "notes_on_the_results": {"notes": ["In a separate calculation of its elastic constants at 0 K, a strain lowered the structure's energy, so it came out mechanically unstable. These values are for it undistorted.", "The formation energy is relative to double hcp La, graphite and rhombohedral Bi.", "No lower state came from starting with parallel spins."], "on_the_method": {"known_error": "On compounds with a large volume per atom in our tests, it missed measured formation enthalpies by 0.06 eV per atom and volumes by 1.7% on average. Its competing phases and elements may have used any of our builds. Put on one zero, their energies agreed within 0.13 meV per atom in nine of ten, but about one magnetic run in fifty ended in another state."}}, "run_times": {"relaxation_and_ground_state": ["The learned potential PET-MAD, first guess at the structure, which DFT may not use (12 atoms): 13 s on 4 vCPUs (AMD EPYC).", "Our DFT code, r²SCAN+rVV10 single point, 2 runs (12 atoms): 17 s (100 k-points, light settings) and 40 s (30 k-points, spin-polarised) on 4 vCPUs (AMD EPYC).", "Our DFT code, r²SCAN+rVV10 single point, 3 runs (12 atoms): from 11 s (100 k-points, spin-polarised, light settings) to 15 s (240 k-points) on 16 vCPUs (AMD EPYC), summing to 40 s.", "Our DFT code, r²SCAN+rVV10 relaxation (12 atoms, 100 k-points, 7 steps): 19 s on 16 vCPUs (AMD EPYC).", "Our DFT code, r²SCAN+rVV10 single point with band energies (12 atoms, 128 k-points, bands at 125 k-points): 24 s on 16 vCPUs (AMD EPYC).", "Our DFT code, r²SCAN+rVV10 single point with density of states (12 atoms, 60 k-points, 480-point k-mesh for the density of states): 14 s on 16 vCPUs (AMD EPYC).", "Our DFT code, r²SCAN+rVV10+SOC single point with density of states (12 atoms, 60 k-points, 480-point k-mesh for the density of states): 63 s on 16 vCPUs (AMD EPYC).", "Together these used 47 vCPU-minutes."]}}